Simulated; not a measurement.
{"material": "amorphous Si₃N₄ on InGaAs₂", "family": "amorphous insulators on silicon, germanium and other cubic channels", "design": {"channel": "InGaAs2", "host": "Si", "guest": "Si", "share": 0.4, "nitrogen": 1}, "what": "one periodic stack of amorphous Si₃N₄ and InGaAs₂(001), with two interfaces", "formula": "Ga24In24As40N116Si81", "method": "A stack is periodic, with two abrupt interfaces on InGaAs₂(001), and has no native oxide, interlayer, hydrogen or fixed charge. Both of the channel's faces end in Ga and In. The insulator has just enough extra anions to take the electrons of the faces' cut bonds. The channel is an unstrained, ordered cell of eight atoms, and not a random alloy. The insulator was melted and quenched between the faces by the learned potential PET-MAD, with every mass set to 25 u, under restraints that keep the channel whole, its back bonds free of anions, the anions apart and the film unpolarised. Then r²SCAN relaxed it for up to about eight steps at one k-point, with the channel's inner planes held, and lined up the two sides by the potentials at their atoms. The insulator's edges are medians over 4 cells of the glass alone, which PET-MAD quenched and r²SCAN relaxed. They are from PBE0 with 1/ε∞ of exact exchange, in one snapshot of PET-MAD's zero-point and 300 K vibrations. The channel's edges are HSE06's at r²SCAN's lattice, with the valence edge raised as spin–orbit coupling raises r²SCAN's. The code is our DFT code, but for the channel's lattice and spin–orbit shift and the glass's ε∞, which are VASP's.", "check_against_measurements": {"summary": "This method failed its check, against internal photoemission from one group on 12 channels and photoemission from seven groups on silicon. Between channels, a change in the insulator's conduction edge over the channel's valence edge was 0.68 eV off (root mean square), where 0.5 was allowed and predicting no change gives 0.70. A change of insulator was 0.69 eV off for electrons, against 0.64, and 0.87 for holes, against 0.92. Without silica, both were about twice as far off as predicting no change. Against internal photoemission, the conduction edges of insulators other than silica lay 0.5 eV too low on silicon, on average, and 0.5 eV too high on germanium. Barriers for holes were 0.7 eV too high on average, and Al₂O₃'s and HfO₂'s on silicon 0.9 to 2.3 eV too high. Nine of the alloy channels weren't compared, SiGe among them. The channel's gap, which the barrier for electrons subtracts, is unchecked, as are the density, the permittivity and the bonds.", "properties": {}}, "caveats": ["The potential feels no long-range field, and it sets where the ions near the interface end up, and so the interface's dipole. Melting eight pairs again in r²SCAN moved their mean barriers by up to 0.7 eV, and the standard errors leave that out.", "A stack has a gap if r²SCAN gives it over 0.3 eV at its one k-point. The others are averaged in, and the mean is unsound if they are the majority.", "By our own rule, a cell is partly crystallised if its cations' strongest Bragg peak is over half a perfect crystal's. Glassy ones have 0.15 to 0.4 of it, and some lie between.", "The hybrid's gaps of these glasses can miss those of real films by about 2 eV either way. Silica's is 9.9 eV against a measured 8.9 (Afanas'ev and Stesmans, 2000)."], "this_stack": {"electron_barrier_ev": 2.313, "hole_barrier_ev": 1.822, "r2scan_gap_at_one_k_point_ev": 1.301}, "mean_of_all_stacks": {"electron_barrier_ev": null, "hole_barrier_ev": null, "percent_with_a_gap": 40.0}, "partly_crystallised": false, "strongest_bragg_peak_of_the_cations": 0.161, "mean_atom_of_the_channel_faces": {"bonds_to_insulator_anions": 1.812, "bonds_to_insulator_cations": 0.375, "bonds_along_the_face": 0.0, "share_with_under_four_bonds": 0.312}, "largest_force_left_ev_angstrom": 0.113, "quench_ps": 13.8, "structure_from_learned_potential": {"lattice_angstrom": [[11.782, 0.0, 0.0], [0.0, 11.782, 0.0], [0.0, 0.0, 33.842]], "sites_fractional": [["Ga", 0.9653, 0.9865, 0.4239], ["In", 0.2746, 0.2529, 0.439], ["Ga", 0.0042, 0.5026, 0.4382], ["In", 0.2125, 0.7062, 0.4269], ["Ga", 0.4674, 0.9748, 0.4342], ["In", 0.8001, 0.2874, 0.4216], ["Ga", 0.476, 0.4799, 0.4362], ["In", 0.767, 0.7564, 0.4639], ["As", 0.1186, 0.3643, 0.396], ["As", 0.3851, 0.1191, 0.3913], ["As", 0.1112, 0.8718, 0.3905], ["As", 0.3785, 0.611, 0.3894], ["As", 0.6185, 0.3817, 0.3902], ["As", 0.8755, 0.1217, 0.3806], ["As", 0.6102, 0.8499, 0.4031], ["As", 0.8831, 0.639, 0.3978], ["Ga", 0.0061, 0.2522, 0.3467], ["In", 0.2484, 0.9978, 0.3475], ["Ga", 0.992, 0.745, 0.3485], ["In", 0.2404, 0.4877, 0.3474], ["Ga", 0.5061, 0.2519, 0.3484], ["In", 0.7274, 0.9815, 0.3496], ["Ga", 0.4981, 0.7457, 0.3501], ["In", 0.7586, 0.5122, 0.3501], ["As", 0.1151, 0.125, 0.3046], ["As", 0.385, 0.375, 0.3046], ["As", 0.1151, 0.625, 0.3046], ["As", 0.385, 0.875, 0.3046], ["As", 0.6151, 0.125, 0.3046], ["As", 0.885, 0.375, 0.3046], ["As", 0.6151, 0.625, 0.3046], ["As", 0.885, 0.875, 0.3046], ["Ga", 0.0, 0.0, 0.2611], ["In", 0.25, 0.25, 0.2611], ["Ga", 0.0, 0.5, 0.2611], ["In", 0.25, 0.75, 0.2611], ["Ga", 0.5, 0.0, 0.2611], ["In", 0.75, 0.25, 0.2611], ["Ga", 0.5, 0.5, 0.2611], ["In", 0.75, 0.75, 0.2611], ["As", 0.1151, 0.375, 0.2176], ["As", 0.385, 0.125, 0.2176], ["As", 0.1151, 0.875, 0.2176], ["As", 0.385, 0.625, 0.2176], ["As", 0.6151, 0.375, 0.2176], ["As", 0.885, 0.125, 0.2176], ["As", 0.6151, 0.875, 0.2176], ["As", 0.885, 0.625, 0.2176], ["Ga", 0.0, 0.25, 0.1741], ["In", 0.25, 0.0, 0.1741], ["Ga", 0.0, 0.75, 0.1741], ["In", 0.25, 0.5, 0.1741], ["Ga", 0.5, 0.25, 0.1741], ["In", 0.75, 0.0, 0.1741], ["Ga", 0.5, 0.75, 0.1741], ["In", 0.75, 0.5, 0.1741], ["As", 0.1151, 0.125, 0.1305], ["As", 0.385, 0.375, 0.1305], ["As", 0.1151, 0.625, 0.1305], ["As", 0.385, 0.875, 0.1305], ["As", 0.6151, 0.125, 0.1305], ["As", 0.885, 0.375, 0.1305], ["As", 0.6151, 0.625, 0.1305], ["As", 0.885, 0.875, 0.1305], ["Ga", 0.0034, 0.9947, 0.0864], ["In", 0.2677, 0.2351, 0.0882], ["Ga", 0.003, 0.4993, 0.0924], ["In", 0.2474, 0.7581, 0.0836], ["Ga", 0.4966, 0.0004, 0.0842], ["In", 0.7463, 0.2483, 0.0852], ["Ga", 0.4889, 0.5067, 0.0857], ["In", 0.7465, 0.7546, 0.0871], ["As", 0.1258, 0.3804, 0.0555], ["As", 0.4052, 0.1352, 0.0373], ["As", 0.112, 0.8761, 0.0365], ["As", 0.3774, 0.6245, 0.0366], ["As", 0.6157, 0.3911, 0.0422], ["As", 0.8789, 0.1154, 0.0426], ["As", 0.6203, 0.877, 0.0403], ["As", 0.8921, 0.6201, 0.0503], ["Ga", 0.0202, 0.2456, 0.0173], ["In", 0.2181, 0.0588, 0.0067], ["Ga", 0.9706, 0.7253, 0.9958], ["In", 0.2222, 0.4946, 0.9977], ["Ga", 0.5673, 0.3455, 0.9757], ["In", 0.7923, 0.9576, 0.9945], ["Ga", 0.5393, 0.7173, 0.0001], ["In", 0.7659, 0.5131, 0.0015], ["N", 0.8049, 0.234, 0.6456], ["Si", 0.3945, 0.9248, 0.7507], ["Si", 0.4636, 0.2879, 0.8461], ["Si", 0.8863, 0.2443, 0.8043], ["Si", 0.1937, 0.631, 0.5053], ["N", 0.5942, 0.1393, 0.6655], ["N", 0.422, 0.4902, 0.5946], ["N", 0.3455, 0.6475, 0.8866], ["Si", 0.0413, 0.1748, 0.5935], ["N", 0.8527, 0.9158, 0.4583], ["Si", 0.0705, 0.1153, 0.8184], ["N", 0.585, 0.5798, 0.6432], ["N", 0.0728, 0.4288, 0.962], ["Si", 0.9087, 0.4813, 0.8421], ["N", 0.4041, 0.2281, 0.6291], ["Si", 0.7331, 0.0657, 0.6705], ["Si", 0.0881, 0.2523, 0.6588], ["Si", 0.7708, 0.317, 0.9257], ["N", 0.4071, 0.0252, 0.8434], ["N", 0.0299, 0.9458, 0.5143], ["N", 0.1209, 0.5898, 0.4651], ["Si", 0.5822, 0.4569, 0.6726], ["Si", 0.5298, 0.7201, 0.6416], ["Si", 0.0909, 0.6127, 0.584], ["N", 0.6926, 0.0175, 0.7883], ["N", 0.105, 0.4681, 0.7352], ["Si", 0.9949, 0.2918, 0.8889], ["N", 0.6534, 0.383, 0.4887], ["N", 0.947, 0.6344, 0.9443], ["Si", 0.7373, 0.6435, 0.5402], ["Si", 0.2493, 0.1993, 0.5383], ["N", 0.0953, 0.8576, 0.7573], ["N", 0.6104, 0.1939, 0.7404], ["N", 0.2158, 0.2567, 0.7546], ["N", 0.8219, 0.0835, 0.7125], ["Si", 0.6825, 0.3264, 0.7434], ["N", 0.9692, 0.7995, 0.8838], ["Si", 0.3575, 0.1167, 0.6051], ["N", 0.0381, 0.7589, 0.8166], ["Si", 0.1855, 0.982, 0.5805], ["N", 0.1144, 0.6984, 0.5431], ["Si", 0.385, 0.8812, 0.8344], ["N", 0.0229, 0.6739, 0.6224], ["Si", 0.1338, 0.3383, 0.7232], ["Si", 0.0143, 0.5467, 0.7587], ["Si", 0.897, 0.764, 0.9261], ["Si", 0.5975, 0.8686, 0.7112], ["Si", 0.1355, 0.8622, 0.8074], ["Si", 0.5431, 0.2628, 0.6444], ["N", 0.6661, 0.2391, 0.9519], ["N", 0.2106, 0.3792, 0.8284], ["N", 0.4836, 0.3817, 0.5321], ["N", 0.9845, 0.1976, 0.8489], ["Si", 0.4644, 0.0541, 0.5208], ["N", 0.6386, 0.3913, 0.7863], ["N", 0.9869, 0.1643, 0.7776], ["N", 0.8548, 0.7902, 0.6327], ["N", 0.2153, 0.1622, 0.4917], ["Si", 0.5872, 0.466, 0.8882], ["Si", 0.8217, 0.2308, 0.5415], ["Si", 0.8974, 0.0121, 0.4916], ["N", 0.5759, 0.9829, 0.5451], ["N", 0.3822, 0.1709, 0.7072], ["N", 0.2516, 0.8238, 0.8345], ["N", 0.2904, 0.3599, 0.9598], ["Si", 0.2527, 0.6779, 0.8504], ["N", 0.7178, 0.0094, 0.9406], ["N", 0.7948, 0.1101, 0.509], ["N", 0.3079, 0.8536, 0.7159], ["Si", 0.0985, 0.0752, 0.4997], ["N", 0.1379, 0.1169, 0.56], ["Si", 0.731, 0.6873, 0.861], ["Si", 0.3619, 0.4364, 0.5496], ["Si", 0.5789, 0.4874, 0.5146], ["N", 0.5518, 0.1577, 0.5022], ["Si", 0.4911, 0.9981, 0.8847], ["N", 0.636, 0.6054, 0.8895], ["Si", 0.3449, 0.8544, 0.5135], ["Si", 0.9444, 0.8947, 0.8435], ["N", 0.071, 0.8932, 0.5917], ["N", 0.4294, 0.3339, 0.4558], ["N", 0.5109, 0.7474, 0.9447], ["N", 0.6324, 0.9931, 0.8672], ["N", 0.4468, 0.8423, 0.79], ["N", 0.6662, 0.7666, 0.8243], ["Si", 0.1542, 0.3082, 0.9515], ["Si", 0.7369, 0.9384, 0.8974], ["Si", 0.3533, 0.2825, 0.6764], ["N", 0.2495, 0.3393, 0.556], ["Si", 0.6165, 0.1096, 0.9389], ["N", 0.7707, 0.5842, 0.4959], ["Si", 0.4279, 0.7416, 0.9055], ["Si", 0.7283, 0.8675, 0.7901], ["Si", 0.6573, 0.0914, 0.8312], ["N", 0.6993, 0.1908, 0.5693], ["N", 0.7477, 0.7832, 0.9047], ["Si", 0.5178, 0.1198, 0.7105], ["Si", 0.7962, 0.1497, 0.6055], ["N", 0.5117, 0.5798, 0.4828], ["N", 0.5065, 0.4304, 0.8469], ["N", 0.0153, 0.2635, 0.7027], ["Si", 0.2229, 0.2716, 0.863], ["N", 0.674, 0.6474, 0.9783], ["Si", 0.3308, 0.1091, 0.8142], ["N", 0.8486, 0.6153, 0.5708], ["N", 0.5147, 0.7706, 0.6882], ["N", 0.4519, 0.8562, 0.8787], ["N", 0.0164, 0.5061, 0.8077], ["N", 0.255, 0.6019, 0.8056], ["N", 0.8379, 0.3775, 0.5386], ["N", 0.1227, 0.1919, 0.9804], ["N", 0.3893, 0.2393, 0.8067], ["Si", 0.9235, 0.184, 0.7303], ["N", 0.8861, 0.4026, 0.457], ["N", 0.5855, 0.2142, 0.8424], ["N", 0.0346, 0.4862, 0.5666], ["N", 0.3112, 0.0348, 0.7706], ["N", 0.212, 0.3104, 0.678], ["Si", 0.6411, 0.6898, 0.9325], ["N", 0.6508, 0.8043, 0.7528], ["N", 0.8508, 0.4784, 0.6264], ["N", 0.296, 0.7367, 0.4872], ["Si", 0.381, 0.3658, 0.9234], ["N", 0.8773, 0.2233, 0.911], ["N", 0.5068, 0.428, 0.9305], ["Si", 0.587, 0.8334, 0.5543], ["N", 0.2359, 0.9019, 0.543], ["N", 0.6252, 0.3768, 0.6258], ["Si", 0.8687, 0.1305, 0.8721], ["N", 0.2034, 0.15, 0.8343], ["N", 0.9451, 0.6606, 0.7454], ["N", 0.4732, 0.3641, 0.679], ["Si", 0.5701, 0.4987, 0.5998], ["N", 0.4868, 0.0778, 0.9256], ["N", 0.4545, 0.775, 0.5366], ["Si", 0.1453, 0.0185, 0.6594], ["N", 0.9929, 0.1042, 0.4679], ["Si", 0.5179, 0.4686, 0.7967], ["N", 0.262, 0.0237, 0.6222], ["N", 0.389, 0.4373, 0.7725], ["Si", 0.7331, 0.877, 0.6328], ["Si", 0.7717, 0.3712, 0.6496], ["Si", 0.2968, 0.3359, 0.7877], ["Si", 0.8899, 0.4718, 0.5742], ["Si", 0.5261, 0.2993, 0.4915], ["N", 0.204, 0.534, 0.6049], ["Si", 0.1445, 0.4073, 0.5851], ["N", 0.6263, 0.5519, 0.5576], ["N", 0.1268, 0.607, 0.8658], ["N", 0.7775, 0.0176, 0.6238], ["N", 0.8698, 0.8618, 0.7967], ["Si", 0.662, 0.0989, 0.532], ["N", 0.8588, 0.9868, 0.873], ["N", 0.8386, 0.3728, 0.8215], ["N", 0.691, 0.9226, 0.6792], ["Si", 0.3718, 0.7303, 0.6956], ["N", 0.095, 0.8819, 0.669], ["N", 0.0587, 0.1169, 0.6399], ["N", 0.6999, 0.7786, 0.5298], ["N", 0.31, 0.5577, 0.5264], ["N", 0.6105, 0.807, 0.6083], ["N", 0.3696, 0.119, 0.5554], ["Si", 0.3562, 0.5809, 0.7677], ["N", 0.3759, 0.6949, 0.641], ["Si", 0.0034, 0.6819, 0.8567], ["N", 0.4014, 0.9662, 0.487], ["Si", 0.0121, 0.8183, 0.632], ["Si", 0.8769, 0.6464, 0.6191], ["N", 0.3375, 0.6197, 0.7215], ["N", 0.9036, 0.844, 0.9676], ["N", 0.8619, 0.6179, 0.8524], ["N", 0.4995, 0.6117, 0.787], ["N", 0.36, 0.2835, 0.8836], ["Si", 0.9711, 0.7755, 0.7716], ["N", 0.8331, 0.4205, 0.9535], ["N", 0.7791, 0.1766, 0.8347], ["N", 0.7015, 0.3761, 0.8842], ["N", 0.7006, 0.4056, 0.698], ["Si", 0.5596, 0.7421, 0.7883], ["Si", 0.7925, 0.4416, 0.4919], ["N", 0.8075, 0.2483, 0.7579], ["Si", 0.095, 0.8433, 0.5432], ["N", 0.9127, 0.1702, 0.5747], ["Si", 0.7004, 0.3197, 0.8356], ["Si", 0.1529, 0.5126, 0.8259], ["Si", 0.3329, 0.578, 0.618], ["N", 0.0599, 0.9746, 0.828], ["N", 0.5091, 0.9809, 0.7255], ["N", 0.1765, 0.0447, 0.7072], ["N", 0.0805, 0.3052, 0.6118], ["Si", 0.958, 0.4883, 0.9368], ["N", 0.1328, 0.2737, 0.9026], ["Si", 0.2662, 0.1293, 0.7342], ["Si", 0.7276, 0.1138, 0.7516], ["N", 0.9651, 0.4338, 0.8869], ["Si", 0.4122, 0.6551, 0.5078], ["Si", 0.1651, 0.8934, 0.7159]]}, "structure_after_r2scan": {"lattice_angstrom": [[11.782, 0.0, 0.0], [0.0, 11.782, 0.0], [0.0, 0.0, 33.842]], "sites_fractional": [["Ga", 0.9653, 0.9903, 0.423], ["In", 0.2743, 0.2569, 0.4391], ["Ga", 0.0033, 0.506, 0.4383], ["In", 0.2122, 0.7091, 0.4266], ["Ga", 0.4667, 0.9788, 0.434], ["In", 0.8016, 0.2837, 0.4232], ["Ga", 0.476, 0.4852, 0.4358], ["In", 0.7683, 0.7606, 0.4623], ["As", 0.1166, 0.366, 0.3963], ["As", 0.3856, 0.1232, 0.3911], ["As", 0.111, 0.8742, 0.3907], ["As", 0.3776, 0.6143, 0.3891], ["As", 0.6199, 0.3813, 0.3914], ["As", 0.8752, 0.1234, 0.3794], ["As", 0.6079, 0.8502, 0.4032], ["As", 0.8833, 0.6428, 0.3976], ["Ga", 0.0073, 0.254, 0.3465], ["In", 0.2499, 0.9991, 0.3479], ["Ga", 0.9933, 0.7464, 0.3483], ["In", 0.2404, 0.4879, 0.3477], ["Ga", 0.5076, 0.2541, 0.3484], ["In", 0.7267, 0.9806, 0.3499], ["Ga", 0.4978, 0.7468, 0.3496], ["In", 0.7586, 0.5119, 0.3506], ["As", 0.1151, 0.125, 0.3046], ["As", 0.385, 0.375, 0.3046], ["As", 0.1151, 0.625, 0.3046], ["As", 0.385, 0.875, 0.3046], ["As", 0.6151, 0.125, 0.3046], ["As", 0.885, 0.375, 0.3046], ["As", 0.6151, 0.625, 0.3046], ["As", 0.885, 0.875, 0.3046], ["Ga", 0.0, 0.0, 0.2611], ["In", 0.25, 0.25, 0.2611], ["Ga", 0.0, 0.5, 0.2611], ["In", 0.25, 0.75, 0.2611], ["Ga", 0.5, 0.0, 0.2611], ["In", 0.75, 0.25, 0.2611], ["Ga", 0.5, 0.5, 0.2611], ["In", 0.75, 0.75, 0.2611], ["As", 0.1151, 0.375, 0.2176], ["As", 0.385, 0.125, 0.2176], ["As", 0.1151, 0.875, 0.2176], ["As", 0.385, 0.625, 0.2176], ["As", 0.6151, 0.375, 0.2176], ["As", 0.885, 0.125, 0.2176], ["As", 0.6151, 0.875, 0.2176], ["As", 0.885, 0.625, 0.2176], ["Ga", 0.0, 0.25, 0.1741], ["In", 0.25, 0.0, 0.1741], ["Ga", 0.0, 0.75, 0.1741], ["In", 0.25, 0.5, 0.1741], ["Ga", 0.5, 0.25, 0.1741], ["In", 0.75, 0.0, 0.1741], ["Ga", 0.5, 0.75, 0.1741], ["In", 0.75, 0.5, 0.1741], ["As", 0.1151, 0.125, 0.1305], ["As", 0.385, 0.375, 0.1305], ["As", 0.1151, 0.625, 0.1305], ["As", 0.385, 0.875, 0.1305], ["As", 0.6151, 0.125, 0.1305], ["As", 0.885, 0.375, 0.1305], ["As", 0.6151, 0.625, 0.1305], ["As", 0.885, 0.875, 0.1305], ["Ga", 0.0029, 0.9957, 0.0861], ["In", 0.2654, 0.2372, 0.0879], ["Ga", 0.0012, 0.501, 0.0923], ["In", 0.2479, 0.758, 0.0838], ["Ga", 0.4951, 0.0025, 0.0842], ["In", 0.7466, 0.249, 0.0854], ["Ga", 0.4896, 0.5072, 0.0854], ["In", 0.7457, 0.7557, 0.0869], ["As", 0.124, 0.3829, 0.0551], ["As", 0.4047, 0.1386, 0.0374], ["As", 0.1154, 0.8799, 0.036], ["As", 0.3792, 0.627, 0.0367], ["As", 0.6188, 0.3944, 0.0421], ["As", 0.8802, 0.1178, 0.0426], ["As", 0.6202, 0.8814, 0.0404], ["As", 0.8957, 0.626, 0.0499], ["Ga", 0.0196, 0.2481, 0.0165], ["In", 0.2196, 0.0643, 0.0044], ["Ga", 0.9767, 0.7375, 0.9969], ["In", 0.2231, 0.4987, 0.9983], ["Ga", 0.5703, 0.3558, 0.9753], ["In", 0.7911, 0.9628, 0.9948], ["Ga", 0.5401, 0.723, 0.0001], ["In", 0.7687, 0.5212, 0.0012], ["N", 0.7998, 0.2357, 0.6457], ["Si", 0.3944, 0.9334, 0.7509], ["Si", 0.4648, 0.2979, 0.8454], ["Si", 0.8877, 0.2539, 0.8044], ["Si", 0.1913, 0.6369, 0.5053], ["N", 0.5926, 0.1471, 0.6654], ["N", 0.4206, 0.4974, 0.5943], ["N", 0.3495, 0.6578, 0.8853], ["Si", 0.0397, 0.1813, 0.5933], ["N", 0.8512, 0.9209, 0.4571], ["Si", 0.0719, 0.1247, 0.8181], ["N", 0.5837, 0.5874, 0.6427], ["N", 0.0769, 0.438, 0.9611], ["Si", 0.9104, 0.4911, 0.8417], ["N", 0.4033, 0.234, 0.6288], ["Si", 0.7344, 0.0792, 0.6696], ["Si", 0.087, 0.2586, 0.6587], ["Si", 0.7736, 0.3265, 0.9258], ["N", 0.4092, 0.0355, 0.8431], ["N", 0.0242, 0.9521, 0.5146], ["N", 0.1199, 0.5943, 0.4648], ["Si", 0.5809, 0.4643, 0.672], ["Si", 0.529, 0.7282, 0.6415], ["Si", 0.0889, 0.6191, 0.584], ["N", 0.6932, 0.0269, 0.7884], ["N", 0.1034, 0.477, 0.734], ["Si", 0.9962, 0.3018, 0.8888], ["N", 0.6504, 0.3912, 0.4885], ["N", 0.95, 0.6435, 0.9443], ["Si", 0.736, 0.6506, 0.5397], ["Si", 0.2475, 0.205, 0.5385], ["N", 0.0959, 0.8672, 0.7576], ["N", 0.6107, 0.202, 0.74], ["N", 0.2157, 0.2659, 0.754], ["N", 0.8222, 0.0922, 0.7123], ["Si", 0.6825, 0.3345, 0.7433], ["N", 0.97, 0.8095, 0.8842], ["Si", 0.359, 0.1209, 0.6051], ["N", 0.0383, 0.7694, 0.817], ["Si", 0.184, 0.988, 0.5806], ["N", 0.1113, 0.7046, 0.5428], ["Si", 0.3863, 0.8912, 0.8346], ["N", 0.0205, 0.6801, 0.6223], ["Si", 0.133, 0.3469, 0.7227], ["Si", 0.0169, 0.5579, 0.7583], ["Si", 0.899, 0.7722, 0.9267], ["Si", 0.5982, 0.8779, 0.7111], ["Si", 0.1366, 0.8723, 0.8078], ["Si", 0.5408, 0.2695, 0.6441], ["N", 0.6684, 0.2484, 0.9517], ["N", 0.211, 0.389, 0.8276], ["N", 0.4793, 0.388, 0.5312], ["N", 0.9855, 0.2084, 0.8482], ["Si", 0.4619, 0.0604, 0.5202], ["N", 0.6391, 0.4009, 0.7856], ["N", 0.9872, 0.1723, 0.7774], ["N", 0.8526, 0.7959, 0.6328], ["N", 0.2125, 0.1684, 0.4918], ["Si", 0.589, 0.4752, 0.888], ["Si", 0.8209, 0.2373, 0.5405], ["Si", 0.8959, 0.0163, 0.4909], ["N", 0.5741, 0.9894, 0.5442], ["N", 0.3816, 0.1787, 0.7069], ["N", 0.2527, 0.8343, 0.8349], ["N", 0.2929, 0.3665, 0.9597], ["Si", 0.2546, 0.6882, 0.8499], ["N", 0.718, 0.0174, 0.941], ["N", 0.7932, 0.1157, 0.5081], ["N", 0.3081, 0.8617, 0.7161], ["Si", 0.0954, 0.0824, 0.5004], ["N", 0.1349, 0.1224, 0.5595], ["Si", 0.7332, 0.6968, 0.8613], ["Si", 0.3588, 0.4432, 0.5496], ["Si", 0.5745, 0.4943, 0.5145], ["N", 0.5495, 0.1639, 0.5016], ["Si", 0.4922, 0.0091, 0.8849], ["N", 0.6373, 0.6151, 0.8896], ["Si", 0.3417, 0.8611, 0.5134], ["Si", 0.9455, 0.9033, 0.8434], ["N", 0.0699, 0.898, 0.592], ["N", 0.429, 0.3385, 0.4547], ["N", 0.5118, 0.7554, 0.9448], ["N", 0.6343, 0.0051, 0.8679], ["N", 0.4475, 0.8517, 0.7902], ["N", 0.6676, 0.7758, 0.8244], ["Si", 0.1561, 0.3161, 0.951], ["Si", 0.739, 0.9485, 0.8976], ["Si", 0.3522, 0.2898, 0.676], ["N", 0.2468, 0.3457, 0.5558], ["Si", 0.6181, 0.1191, 0.939], ["N", 0.7715, 0.5921, 0.4953], ["Si", 0.4306, 0.7512, 0.9051], ["Si", 0.7288, 0.8772, 0.7902], ["Si", 0.6579, 0.1016, 0.8312], ["N", 0.6984, 0.1978, 0.5682], ["N", 0.7496, 0.7925, 0.9051], ["Si", 0.5172, 0.1273, 0.7104], ["Si", 0.7944, 0.1553, 0.6043], ["N", 0.5087, 0.5869, 0.4824], ["N", 0.5092, 0.4402, 0.8465], ["N", 0.0146, 0.2713, 0.7024], ["Si", 0.224, 0.2821, 0.8624], ["N", 0.6753, 0.6545, 0.9781], ["Si", 0.332, 0.119, 0.814], ["N", 0.8455, 0.6212, 0.5708], ["N", 0.5151, 0.7796, 0.6879], ["N", 0.4529, 0.8674, 0.879], ["N", 0.018, 0.5176, 0.8072], ["N", 0.2559, 0.6128, 0.805], ["N", 0.8366, 0.3841, 0.5375], ["N", 0.1238, 0.1989, 0.9794], ["N", 0.3907, 0.2488, 0.8059], ["Si", 0.9231, 0.1921, 0.7305], ["N", 0.8819, 0.4086, 0.4559], ["N", 0.5867, 0.2247, 0.842], ["N", 0.0325, 0.4927, 0.5668], ["N", 0.3107, 0.0436, 0.7706], ["N", 0.2108, 0.3178, 0.6774], ["Si", 0.6427, 0.6988, 0.9326], ["N", 0.651, 0.8142, 0.7529], ["N", 0.8486, 0.4829, 0.6261], ["N", 0.2935, 0.743, 0.4868], ["Si", 0.3831, 0.3733, 0.9233], ["N", 0.8793, 0.2327, 0.9107], ["N", 0.5085, 0.4364, 0.9301], ["Si", 0.5854, 0.8404, 0.5543], ["N", 0.2314, 0.9084, 0.5424], ["N", 0.6239, 0.3838, 0.6254], ["Si", 0.8706, 0.1399, 0.8719], ["N", 0.2047, 0.1601, 0.8339], ["N", 0.9478, 0.6717, 0.7449], ["N", 0.4711, 0.3727, 0.6782], ["Si", 0.5684, 0.506, 0.5993], ["N", 0.488, 0.0888, 0.9258], ["N", 0.4522, 0.7826, 0.5362], ["Si", 0.1448, 0.025, 0.6592], ["N", 0.9916, 0.1093, 0.4673], ["Si", 0.5193, 0.4785, 0.7964], ["N", 0.2605, 0.0293, 0.622], ["N", 0.3898, 0.4473, 0.7726], ["Si", 0.7316, 0.8853, 0.6331], ["Si", 0.7693, 0.3757, 0.6495], ["Si", 0.2972, 0.3454, 0.7871], ["Si", 0.8874, 0.4774, 0.5737], ["Si", 0.5241, 0.3057, 0.491], ["N", 0.203, 0.5409, 0.6045], ["Si", 0.1427, 0.414, 0.5852], ["N", 0.624, 0.5588, 0.5569], ["N", 0.1294, 0.618, 0.8655], ["N", 0.7762, 0.0243, 0.6229], ["N", 0.8702, 0.8714, 0.7966], ["Si", 0.6597, 0.1055, 0.5312], ["N", 0.8604, 0.9964, 0.873], ["N", 0.8398, 0.3832, 0.8209], ["N", 0.6904, 0.9333, 0.6789], ["Si", 0.3725, 0.7395, 0.6955], ["N", 0.0943, 0.8885, 0.6693], ["N", 0.0574, 0.123, 0.6397], ["N", 0.6978, 0.7854, 0.5298], ["N", 0.3079, 0.5641, 0.5261], ["N", 0.6081, 0.8157, 0.6081], ["N", 0.367, 0.1238, 0.5552], ["Si", 0.3574, 0.5907, 0.7674], ["N", 0.3759, 0.7026, 0.6407], ["Si", 0.0048, 0.6918, 0.8574], ["N", 0.3987, 0.9723, 0.4865], ["Si", 0.0101, 0.8243, 0.6324], ["Si", 0.8749, 0.6513, 0.6191], ["N", 0.3402, 0.6269, 0.7208], ["N", 0.9043, 0.8518, 0.9683], ["N", 0.8634, 0.6279, 0.8525], ["N", 0.501, 0.6214, 0.7863], ["N", 0.3611, 0.2943, 0.8828], ["Si", 0.9719, 0.7858, 0.7718], ["N", 0.8369, 0.429, 0.9535], ["N", 0.7801, 0.1864, 0.8347], ["N", 0.7033, 0.3851, 0.8843], ["N", 0.6992, 0.4106, 0.6971], ["Si", 0.5607, 0.7521, 0.7886], ["Si", 0.7897, 0.4487, 0.4911], ["N", 0.8079, 0.2571, 0.7577], ["Si", 0.0908, 0.8497, 0.5432], ["N", 0.9114, 0.1793, 0.5742], ["Si", 0.7025, 0.3285, 0.836], ["Si", 0.1542, 0.5231, 0.8258], ["Si", 0.3319, 0.5851, 0.6181], ["N", 0.0611, 0.9846, 0.8283], ["N", 0.5086, 0.9889, 0.7253], ["N", 0.177, 0.0522, 0.7068], ["N", 0.0794, 0.3115, 0.6117], ["Si", 0.9617, 0.4978, 0.9366], ["N", 0.1342, 0.2823, 0.902], ["Si", 0.2658, 0.1376, 0.734], ["Si", 0.7277, 0.1218, 0.7514], ["N", 0.967, 0.4436, 0.8865], ["Si", 0.4097, 0.6623, 0.5077], ["Si", 0.1652, 0.9014, 0.7161]]}, "definitions": "The barrier for holes is the channel's valence edge less the insulator's, and that for electrons is the insulator's conduction edge less the channel's. By our own rule, the glass's valence edge passes over one filled level for every 20 anions, which in oxides usually puts it 0.2 to 0.7 eV under the highest, and with nitrogen can put it further. Its conduction edge passes over up to as many empty levels that are spread over fewer than ten atoms.", "notes_on_the_results": {"why_null": "Most of this design's stacks have no gap, so charge can cross their interfaces and pin the line-up. The mean barriers are left null, as are those of each stack with no gap."}, "run_times": ["r²SCAN and HSE06 on the channel's crystal in our DFT code (8 atoms): 279 s on 16 vCPUs (AMD EPYC).", "melt, quench and vibrations of the glass with PET-MAD, 6 runs (133 atoms): 1,193 to 2,616 s each on 4 vCPUs (AMD EPYC, Intel Xeon).", "r²SCAN relaxation of the glass in our DFT code, 4 runs (133 atoms): 79 to 290 s each on 16 vCPUs (AMD EPYC, Intel Xeon).", "levels of the glass in our DFT code, once with HSE06 and twice with dielectric-dependent PBE0, 4 runs (133 atoms): 159 to 554 s each on 16 vCPUs (AMD EPYC).", "r²SCAN relaxation of the glass in our DFT code, with no result, 2 runs: 426 to 489 s each on 16 vCPUs (AMD EPYC, Intel Xeon).", "melt and quench of the insulator on the channel with PET-MAD, 10 runs (285 atoms): 1,355 to 1,627 s each on 16 vCPUs (AMD EPYC).", "r²SCAN relaxation of the stack in our DFT code, 10 runs (285 atoms): 301 to 610 s each on 16 vCPUs (AMD EPYC, Intel Xeon)."]}